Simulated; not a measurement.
{"formula": "In2PaCl6", "space_group": "P2_1/c", "property": "orbital make-up of the electronic states", "method": {"name": "r²SCAN+rVV10, with Löwdin's projections of the states", "program": "our DFT code", "known_error": "In our tests on 61 crystals, our DFT code and VASP agreed within 0.05 eV on a centre and 1 point on a share nine times in ten, but another choice of orbitals often changes a share by 10 to 60% of itself, and typically moves a centre by 0.1 eV, or by 0.3 for an early metal's d and 0.7 for a metal's p."}, "notes": ["Our DFT code projects the states on free atoms' orbitals, made orthogonal by Löwdin's method, and our own script averages over energy, so counts and shares are approximate.", "A shell's centre is the mean energy of the middle 80% of its filled states, over all its element's atoms, and its marks are the means around their 10% and 90% points. Its count includes its share of the bonds, so a formally empty shell has one too.", "Energies are from the valence-band top, and states are counted down to −12 eV, or −17 for In 5s, In 5p, Pa 6d and Cl 3p. A shell may have gaps between its marks, so its centre is a mean and needn't be a level. Weight in a distant band can pull a mark far out, and the centre too.", "In reality the 5f states of Pa are much changed by spin–orbit coupling and by correlation, which are left out, so their figures are only a rough guide.", "The shares of the highest filled and the lowest empty state are means over any states that are degenerate with them. Those within 0.3 eV can differ, since a flatter band nearby can outweigh that state.", "The rest of the states lies in shells that aren't named, such as most elements' outer s, or in no orbital, as between the atoms. Most metals' empty p shells aren't projected on, so their neighbours' counts and shares take in part of that weight.", "The d shell of Pa is wide enough to take in part of the neighbours' states, so its weight in the filled states can be too high.", "These states are calculated without spin–orbit coupling, which would split In 5p.", "The remaining notes are on the crystal's structure and ground state.", "Few compounds of Pa have been made, so a missing competing phase is likelier than usual.", "A partly filled 5f shell has several states in r²SCAN, and a calculation can end in one that is up to 0.1 eV per atom above the lowest, with another gap and another ranking of the magnetic orders.", "r²SCAN puts the filled 5f levels of protactinium too high and the empty ones too low, so the real gap may be much wider than r²SCAN's, as it was by 1.5 to 2 eV in our tests of three dioxides.", "With spin–orbit coupling a gap in r²SCAN+rVV10 is usually too narrow, so it needn't be nearer the real one than the gap without.", "r²SCAN+rVV10 can choose the wrong magnetic order, or give one to a crystal that really has none."], "caution": "The crystal's structure or ground state is in some doubt; see the notes after the results.", "values": {"filled_shells": {"In 5s": {"electrons_per_atom": 1.9, "centre_eV": -3.46, "lower_mark_eV": -6.0, "upper_mark_eV": -1.9}, "In 5p": {"electrons_per_atom": 0.7, "centre_eV": null, "lower_mark_eV": null, "upper_mark_eV": -3.7}, "Pa 6d": {"electrons_per_atom": 2.2, "centre_eV": null, "lower_mark_eV": null, "upper_mark_eV": -4.2}, "Pa 5f": {"electrons_per_atom": 1.8, "centre_eV": -1.66, "lower_mark_eV": -4.3, "upper_mark_eV": 0.0}, "Cl 3p": {"electrons_per_atom": 5.3, "centre_eV": -4.21, "lower_mark_eV": -5.4, "upper_mark_eV": -3.3}}, "shares_within_0.3_eV_of_the_valence_band_top_percent": {"Pa 5f": 98, "In 5p": 1, "In 5s": 1}, "shares_within_0.3_eV_of_the_conduction_band_bottom_percent": {"Pa 5f": 84, "Cl 3p": 11, "In 5p": 2, "the rest": 3}, "shares_of_the_highest_filled_state_percent": {"Pa 5f": 98, "In 5s": 1}, "shares_of_the_lowest_empty_state_percent": {"Pa 5f": 82, "Cl 3p": 10, "In 5p": 4, "the rest": 3}}, "structure": {"cell": {"a": 7.211, "b": 7.42, "c": 12.387, "beta": 124.68}, "sites": [["In", "4e", 0.2716, 0.0683, 0.7593], ["Pa", "2a", 0, 0, 0], ["Cl", "4e", 0.1734, 0.0103, 0.254], ["Cl", "4e", 0.2367, 0.7062, 0.039], ["Cl", "4e", 0.3375, 0.1972, 0.0359]], "relaxed_in": "r²SCAN+rVV10", "starting_structure": "a calculated one from the Alexandria database"}, "ground_state": {"method": "r²SCAN+rVV10", "program": "our DFT code", "energy_above_hull_meV_per_atom": 4, "magnetic_order": "antiferromagnetic", "kind_of_order_is_decided_in_this_method": false}, "notes_on_the_results": {"notes": ["Part of In 5p lies far down, among the s bands, which pull its lower mark down to −16.2 eV, and can pull its centre too, which comes out at −6.23 eV, so neither is given as a value.", "Part of Pa 6d lies far down, among the s bands, which pull its lower mark down to −16.5 eV, and can pull its centre too, which comes out at −7.16 eV, so neither is given as a value.", "The remaining notes are on the crystal's structure and ground state.", "The crystal's relaxation moved far from the starting structure.", "The ground state's moments on protactinium are the spins alone, without the orbital moments that spin–orbit coupling brings. The real moments on protactinium, and their order, may be quite different, or they may vanish.", "The magnetic order is undecided, since the lowest states are too close to rank with confidence. The spins lie 7.2 Å or more apart and hardly couple, so they would be paramagnetic at all but the lowest temperatures.", "The gap depends on the order: in r²SCAN+rVV10 and on the same k-points, another state, with a net moment of 1.0 μB per formula unit, has a gap that is 0.07 eV narrower."]}, "run_times": {"this_property": ["Our DFT code, r²SCAN+rVV10 single point with density of states (18 atoms, 48 k-points, 384-point k-mesh for the density of states, spin-polarised): 2.9 min on 16 vCPUs (AMD EPYC)."]}}